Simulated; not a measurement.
{"formula": "Mg2TeSe", "space_group": "Cm", "property": "point defect", "of": {"defect": "Br on Se's site", "site": ["Se", "2a", 0.9257, 0, 0.2862]}, "method": {"name": "r²SCAN+rVV10 supercell at one k-point, searched from several starting structures in PBEsol, corrected for its size, and set against HSE06's band edges", "program": "VASP 6.6.1, with our DFT code for the band edges and the permittivity, and pydefect 0.10.1 for the correction"}, "notes": ["The remaining notes are on the crystal's structure and ground state.", "The gap in r²SCAN+rVV10 is typically 20 to 30% too narrow, by our tests.", "With spin–orbit coupling a gap in r²SCAN+rVV10 is usually too narrow, so it needn't be nearer the real one than the gap without."], "caution": "Some of these results are doubtful; see the notes after them.", "values": {"host_band_gap_eV": 3.01, "stable_charges": [1, 0], "transition_levels": [{"charges": "+1/0", "above_valence_band_eV": 2.95, "below_conduction_band_eV": 0.06, "kind": "shallow donor"}], "formation_energy_with_fermi_level_at_valence_band_top_eV": {"+1": -1.5, "0": 1.46, "-1": 4.49}, "formation_energy_with_fermi_level_in_mid_gap_eV": 0.01, "growth_for_these_energies": {"favours_the_defect": "most", "chemical_potentials_from_elements_at_0_K_eV": {"Br": -2.56, "Se": -2.95}, "in_equilibrium_with": ["the phases into which the crystal would decompose, in its place", "elemental Mg", "solid MgSe from the Materials Project", "solid MgBr₂ from the Materials Project"]}}, "structure": {"cell": {"a": 14.476, "b": 4.377, "c": 7.567, "beta": 100.3}, "sites": [["Mg", "2a", 0, 0, 0], ["Mg", "2a", 0.2345, 0, 0.7426], ["Mg", "2a", 0.4795, 0, 0.4596], ["Mg", "2a", 0.7451, 0, 0.2121], ["Te", "2a", 0.4294, 0, 0.7971], ["Te", "2a", 0.6741, 0, 0.5307], ["Se", "2a", 0.1814, 0, 0.0488], ["Se", "2a", 0.9257, 0, 0.2862]], "relaxed_in": "r²SCAN+rVV10", "starting_structure": "a calculated one from the Alexandria database"}, "ground_state": {"method": "r²SCAN+rVV10", "program": "our DFT code", "energy_above_hull_meV_per_atom": 26, "magnetic_order": "none"}, "notes_on_the_results": {"notes": ["Charges from +1 to −1 were calculated, in a supercell of 48 atoms whose images lie 11.5 Å apart. There, at one mean-value k-point, away from Γ, VASP relaxed ten defect structures with PBEsol, and then, with r²SCAN+rVV10, the best at each charge that the defect held. A relaxation stops, often at its first step in the second functional, once it is predicted to gain under 4 meV more in the first or 8 meV in the second, and that gain is counted. One that runs out of steps may have up to 50 meV left. The size correction (after Kumagai and Oba) uses a static permittivity of 7.0 to 7.1 by axis. Of two sites it is on the one that is lowest at a charge of +1, by 0.03 eV in PBEsol. Its other charges were started only there, and on another site its levels may differ.", "Aligned by the mean electrostatic potential, HSE06's valence-band top lies 0.29 eV below r²SCAN+rVV10's, and its conduction-band bottom level with r²SCAN+rVV10's, whose gap is 2.72 eV with the supercell's settings. These values leave out spin–orbit coupling, which narrows the ground state's gap by 0.10 eV. Unless it is said below, a deep level stays put while those edges move, so its depth changes by that edge's shift.", "The level (+1/0) is shallow: no deeper state of its electron was found by a search that began in PBEsol, and a hydrogen-like model with a calculated band mass of 0.22 free-electron masses binds it by roughly 0.059 eV. No negative state was found to be stable in the gap (though −1 misses by only 0.02 eV).", "At a charge of +1, it has 4 Mg at 2.75 to 2.83 Å, where Se had 4 Mg at 2.59 Å.", "At a charge of −1 it or the atoms near it can rearrange, but the best such structure that was found misses being stable by 0.02 eV where it comes nearest: it has 4 Mg at 2.57 to 3.12 Å, where Se had 4 Mg at 2.59 Å, and lies 0.6 Å off the site, and 2 Mg atoms have moved 0.8 Å off their sites.", "These energies put the crystal 26 meV per atom above its competing phases of other formulas, which is within the functional's error, so it is taken as level with them, which narrows the chemical potentials' range or fixes them.", "Br₂ is taken as no richer than at 1000 K and 1 bar, and all else is at 0 K. With the Fermi level less than 1.50 eV above the valence-band top its energy is below zero, so it would form until it had pushed the Fermi level back.", "Only the nearest neighbours are listed, so longer bonds may be left out. HSE06 often makes so wide a gap too narrow, by a few tenths of an eV or, in the widest, by over 2 eV, so levels may lie further from one edge or both than is given, and one just inside the true gap may be missed. The edges' error also passes into the formation energies of charged states, and of those with a shallow or localised carrier.", "Another form of this crystal is 3 meV per atom lower, so this one may be unstable to a distortion that this supercell can't hold."], "on_the_method": {"known_error": "Twenty donors' levels were 0.15 eV from measured ones on average, but the seven deeper than 0.1 eV were 0.4 off and the worst 1.4; formation energies were 0.5 eV off for Schottky and Frenkel pairs, nearly all in halides, and a like calculation of neutral oxygen vacancies was 0.8 eV off."}}, "run_times": {"this_property": ["Our DFT code, r²SCAN single point, 2 runs (8 atoms): 9 s (48 k-points) and 21 s (160 k-points) on 4 vCPUs (AMD EPYC).", "Our DFT code, r²SCAN single point with band energies, 3 runs (8 atoms, 48 k-points): from 12 s (bands at 16 k-points) to 26 s (bands at 97 k-points) on 4 vCPUs (AMD EPYC), summing to 50 s.", "Our DFT code, HSE06 single point with band energies (8 atoms, 48 k-points, bands at 1 k-point): 46 s on 16 vCPUs (AMD EPYC).", "Our DFT code, r²SCAN single point with band energies (8 atoms, 80 k-points, bands at 4 k-points): 24 s on 4 vCPUs (Intel Xeon).", "Our DFT code, r²SCAN DFPT Γ-point phonons, permittivity and Born charges with their ground state (8 atoms, 72 k-points, further k-points of its own for the field's response): 55 s on 16 vCPUs (Intel Xeon).", "pydefect, finite-size charge corrections, 9 runs: 1 to 3 s each on 4 vCPUs, summing to 18 s.", "Its runs, timed or not, include those on the perfect crystal, and any on an element, but not those behind its hull of competing phases."]}}